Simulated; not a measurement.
{"formula": "KFeVS3", "space_group": "P2_1/m", "property": "refractive index and optical absorption", "method": {"name": "r²SCAN by independent particles, moved to HSE06's gap, without excitons, local fields, phonons or spin–orbit coupling", "program": "dft", "known_error": "We have no test on magnets, and in our tests on 54 other crystals with direct gaps over 1.2 eV, it missed the refractive index measured below the gap by 3% on average."}, "notes": ["HSE06 can open a false gap in a magnetic chalcogenide, pnictide or intermetallic compound of V, Cr, Fe, Co or Ni that is really a metal, or make a real gap far too wide: in one of our tests three times the measured one.", "The onsets share the error of HSE06's gap. In our tests on 44 magnetic insulators of 3d metals, HSE06 missed the measured gap, mostly an edge of absorption, by 0.7 eV on average, and was usually too wide.", "The remaining notes are on the crystal's structure and ground state.", "r²SCAN's large moments can open a gap in a chalcogenide or pnictide of Fe, Co or Ni that is really a metal, as FeSe is, though a real gap may also be over twice as wide.", "r²SCAN can choose the wrong magnetic order, or give one to a crystal that really has none."], "caution": "Some of these results are doubtful; see the notes after them.", "structure": {"cell": {"a": 8.118, "b": 3.656, "c": 9.425, "beta": 116.68}, "sites": [["K", "2e", 0.0034, 0.25, 0.2437], ["Fe", "2e", 0.531, 0.25, 0.6247], ["V", "2e", 0.4656, 0.25, 0.1547], ["S", "2e", 0.3414, 0.25, 0.864], ["S", "2e", 0.6678, 0.25, 0.453], ["S", "2e", 0.7499, 0.25, 0.8694]], "relaxed_in": "r²SCAN", "starting_structure": "a calculated one from the Open Quantum Materials Database"}, "values": {"refractive_index_at_long_wavelengths": 2.67, "electronic_permittivity": 7.21, "refractive_index_at_589_nm": 3.19, "refractive_index_at_589_nm_by_polarisation": {"nearly perpendicular to the bc plane": 2.35, "along b": 3.27, "at 4° from c": 3.95}, "birefringence_at_long_wavelengths": 0.718, "birefringence_at_589_nm": 1.601, "abbe_number": null, "onset_of_direct_absorption_at_1_per_μm_eV": 1.76, "onset_above_band_gap_eV": 0.21, "onset_of_direct_absorption_at_10_per_μm_eV": 2.15, "direct_absorption_at_589_nm_per_μm": 7.8, "efficiency_of_an_ideal_solar_cell_0.5_μm_thick_by_direct_absorption_percent": 24.0}, "ground_state": {"method": "r²SCAN", "program": "dft", "energy_above_hull_meV_per_atom": 18, "magnetic_order": "antiferromagnetic"}, "notes_on_the_results": {"notes": ["Every transition is moved up by 1.25 eV, which makes the least direct gap 1.71 eV, as in HSE06. The band gap in HSE06 is 1.55 eV, and without phonons nothing is absorbed between the two. The spectrum's run in the DFT code moved the transitions up by 0.93 eV, and our own script moved them from there to HSE06's direct gap, keeping their dipoles and finding the change in ε₁ by the Kramers–Kronig relation.", "The transition across r²SCAN's least direct gap is forbidden or nearly so: its Kane energy 2|p|²/m is under 0.01 eV. No transition at that point up to 3.0 eV higher has a mean Kane energy of 1 eV.", "Some polarisation reaches 1 per μm at 1.72 eV, and at 1.83 eV all of them do, a spread of 0.11 eV. The first polarisation lies at 31° from a and the last at 42° from a, 73° apart.", "Up to 9 eV, the mean ε₂, smoothed by 0.1 eV, has 6 peaks, of which the lowest in energy and the most prominent are 7.0 at 2.6 eV, 5.4 at 3.7 eV, 6.4 at 5.7 eV and 4.6 at 8.4 eV.", "Light of 589 nm lies above the direct gap, so the index there is the real part of a complex one, which we haven't tested and which can change fast with the wavelength. The mean index rises by 0.1055 from 656 to 486 nm, for an Abbe number of 20.8, which doesn't count, since the crystal absorbs at or near those wavelengths.", "The mean indices, the absorption, its onsets and the efficiency are from n and k averaged over the three principal polarisations, whose permittivities are the eigenvalues of the complex tensor. The electronic permittivity is the mean of those eigenvalues in the static limit, and so needn't be the mean index squared. At 589 nm the three polarisations have indices of 2.35, 3.27 and 3.94, and coefficients 4πk/λ of 1.4, 12 and 9.9 per μm. The onsets that are given for single polarisations are for linear ones, which needn't be these. Where the polarisations differ much, a real film or powder can be far from their mean, depending on its grains' size and orientation.", "Sunlight (AM1.5G) offers 27.3 mA/cm² above the band gap of 1.55 eV, of which a film 500 nm thick on a mirror, with no reflection at its front, absorbs 21.0 by direct transitions. With only the radiative loss of a perfect absorber with that gap, a film's efficiency would be 24.0%. That is as uncertain as the absorption near the edge.", "The shift exceeds the gap that it corrects, so the strength of the absorption near the edge is uncertain. Where that absorption is strong, the index is uncertain too, even at long wavelengths. In a magnet one shift for all transitions is crude, and those within an ion's own shell, which colour many such crystals, are missing."]}, "run_times": {"this_property": ["HSE06 single point with band energies (24 atoms, 18 k-points, bands at 10 k-points, spin-polarised): 48 s on 16 vCPUs (AMD EPYC).", "PBEsol+U single point (24 atoms, 8 k-points, spin-polarised): 48 s on 4 vCPUs (Intel Xeon).", "PBEsol+U single point, 6 runs (24 atoms, 8 k-points, spin-polarised): 15 s to 2.3 min each on 16 vCPUs (Intel Xeon), summing to 5.1 min.", "PBEsol+U search for the lowest filling of the orbitals (24 atoms, 8 k-points, spin-polarised, light settings): 5.4 min on 4 vCPUs (Intel Xeon).", "PBEsol+U single point (24 atoms, 8 k-points, spin-polarised): 9 s on 16 vCPUs (Intel Xeon).", "HSE06 single point with band energies, 2 runs (24 atoms, 18 k-points, spin-polarised): 36 min (bands at 2 k-points) and 55 min (bands at 10 k-points) on 16 vCPUs (Intel Xeon).", "r²SCAN single point with independent-particle optics (24 atoms, 80 k-points, 40-point k-mesh for the optics, 247 bands, k·p interpolation between the k-points, spin-polarised): 55 s on 16 vCPUs (AMD EPYC).", "r²SCAN single point with independent-particle optics (24 atoms, 80 k-points, 1 k-point for the optics, 70 empty bands, spin-polarised): 1.8 min on 16 vCPUs (Intel Xeon).", "Together these used 27 vCPU-hours.", "Of these, the runs added for an absorption spectrum (methods run: r²SCAN) used 44 vCPU-minutes.", "A calculation may also rest on runs that weren't added for it."]}}